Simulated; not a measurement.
{"formula": "Er", "space_group": "P6_3/mmc", "property": "relaxed structure and ground state", "method": {"name": "BEEF-vdW", "program": "VASP 6.6.1", "in_general": "The crystal is relaxed with density functional theory in VASP, a plane-wave PAW code, using BEEF-vdW, a nonlocal van der Waals functional that was trained on molecules, solids and surfaces, with spin. DFT starts from a learned potential's guess (PET-MAD or PET-OMat) where that lies near the starting structure, and from the starting structure too where the guess goes far. A few collinear magnetic orders are tried wherever a moment survives, and the relaxation keeps the starting symmetry unless such an order lowers it. All this is at 0 K, for perfectly ordered crystals, without zero-point energy, spin–orbit coupling or a Hubbard U. VASP gives the energies, forces and stresses, and our own optimiser moves the atoms and the cell, with the stress corrected for the finite cutoff.", "caveats": ["Holding 4f in the core can leave false steps in formation energy against La and Lu, which keep it in the valence. We haven't measured them in BEEF-vdW. A frozen 4f shell overstates the lanthanides' contraction. In our r²SCAN tests against measured cells, insulators' volumes were typically 2% too large with Pr or Nd and 1 to 2% too small with Dy to Tm, against 0.5% too large with Y, La or Lu.", "Our PAW files hold the 4f electrons of Er in the core, as those of a trivalent ion, so its 4f moments and levels are left out unless a method treats that shell by name."]}, "notes": ["Er is calculated as trivalent, with its 4f electrons held in the core, so their moment and levels are left out.", "Holding 4f in the core can leave false steps in formation energy against La and Lu, which keep it in the valence. We haven't measured them in BEEF-vdW. A frozen 4f shell overstates the lanthanides' contraction. In our r²SCAN tests against measured cells, insulators' volumes were typically 2% too large with Pr or Nd and 1 to 2% too small with Dy to Tm, against 0.5% too large with Y, La or Lu."], "structure": {"cell": {"a": 3.574, "c": 5.558}, "sites": [["Er", "2c", "1/3", "2/3", 0.25]], "relaxed_in": "BEEF-vdW", "starting_structure": "a measured one from the Crystallography Open Database", "before_relaxation": {"space_group": "P6_3/mmc", "cell": {"a": 3.559, "c": 5.587}, "sites": [["Er", "2c", "1/3", "2/3", 0.25]]}}, "values": {"volume_Å3_per_atom": 30.74, "density_g_per_cm3": 9.03, "formation_energy_eV_per_atom": 0.0, "band_gap_eV": 0.0, "magnetic_order_without_4f_moments": "none"}, "measured": ["Measured at an unlisted temperature: a = 3.559 Å and c = 5.587 Å (Spedding et al., Acta Crystallographica, 1956; COD 9010995). The relaxed volume is 0.3% larger."], "notes_on_the_results": {"notes": ["Relaxed Er: space group P6_3/mmc, 2 atoms in the primitive cell, 30.74 Å³ per atom, 9.03 g/cm³", "Neighbours: Er has 12 Er (6 at 3.46 and 6 at 3.57 Å) [anticuboctahedron].", "Formation energy: 0.000 eV per atom, from hcp Er (space group P6_3/mmc).", "Magnetism: no moments. No lower state came from starting with parallel or opposed spins. Er's 4f moment is left out, since its 4f electrons are held in the core.", "Band gap (BEEF-vdW): none, so it is a metal. The density of states at the Fermi level, averaged over about 0.1 eV, is 1.73 per eV per atom."]}, "run_times": {"this_calculation": ["VASP, BEEF-vdW single point, 7 runs (light settings): from 10 s (2 atoms, 756 k-points) to 85 s (4 atoms, 378 k-points, spin-polarised) on 16 vCPUs, summing to 4.1 min.", "The learned potential PET-OMat, finite-difference Hessian to precondition DFT's relaxation, 2 runs (2 atoms): 8 to 9 s each on 4 vCPUs (Intel Xeon).", "VASP, BEEF-vdW relaxation, 2 runs (2 atoms): 36 s (847 k-points, 3 steps) and 69 s (2,250 k-points, 4 steps) on 16 vCPUs (Intel Xeon).", "VASP, BEEF-vdW single point with band energies (2 atoms, 847 k-points, bands at 174 k-points): 35 s on 16 vCPUs (Intel Xeon).", "Together these used 1.7 vCPU-hours."]}}